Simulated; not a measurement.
{"material": "amorphous Si₀.₉Nb₀.₁O₂.₀₅ on Si", "family": "amorphous insulators on silicon, germanium and other cubic channels", "design": {"channel": "Si", "host": "Si", "guest": "Nb", "share": 0.1, "nitrogen": 0}, "what": "one periodic stack of amorphous Si₀.₉Nb₀.₁O₂.₀₅ and Si(001), with two interfaces", "formula": "Nb4O100Si125", "method": "A stack is periodic, with two abrupt interfaces on Si(001), and has no native oxide, interlayer, hydrogen or fixed charge. The insulator has just enough extra anions to take the electrons of the faces' cut bonds. The insulator was melted and quenched between the faces by the learned potential PET-MAD, with every mass set to 25 u, under restraints that keep the channel whole, its back bonds free of anions, the anions apart and the film unpolarised. Then r²SCAN relaxed it for up to about eight steps at one k-point, with the channel's inner planes held, and lined up the two sides by the potentials at their atoms. The insulator's edges are medians over 6 cells of the glass alone, which PET-MAD quenched and r²SCAN relaxed. They are from PBE0 with 1/ε∞ of exact exchange, in one snapshot of PET-MAD's zero-point and 300 K vibrations. The channel's edges are HSE06's at r²SCAN's lattice, with the valence edge raised as spin–orbit coupling raises r²SCAN's. The code is our DFT code, but for the channel's lattice and spin–orbit shift and the glass's ε∞, which are VASP's.", "check_against_measurements": {"summary": "This method failed its check, against internal photoemission from one group on 12 channels and photoemission from seven groups on silicon. Between channels, a change in the insulator's conduction edge over the channel's valence edge was 0.68 eV off (root mean square), where 0.5 was allowed and predicting no change gives 0.70. A change of insulator was 0.69 eV off for electrons, against 0.64, and 0.87 for holes, against 0.92. Without silica, both were about twice as far off as predicting no change. Against internal photoemission, the conduction edges of insulators other than silica lay 0.5 eV too low on silicon, on average, and 0.5 eV too high on germanium. Barriers for holes were 0.7 eV too high on average, and Al₂O₃'s and HfO₂'s on silicon 0.9 to 2.3 eV too high. Nine of the alloy channels weren't compared, SiGe among them. The channel's gap, which the barrier for electrons subtracts, is unchecked, as are the density, the permittivity and the bonds.", "properties": {}}, "caveats": ["The potential feels no long-range field, and it sets where the ions near the interface end up, and so the interface's dipole. Melting eight pairs again in r²SCAN moved their mean barriers by up to 0.7 eV, and the standard errors leave that out.", "A stack has a gap if r²SCAN gives it over 0.3 eV at its one k-point. The others are averaged in, and the mean is unsound if they are the majority.", "By our own rule, a cell is partly crystallised if its cations' strongest Bragg peak is over half a perfect crystal's. Glassy ones have 0.15 to 0.4 of it, and some lie between.", "The hybrid's gaps of these glasses can miss those of real films by about 2 eV either way. Silica's is 9.9 eV against a measured 8.9 (Afanas'ev and Stesmans, 2000)."], "against_photoemission": "This very pair wasn't compared. In the check's SiO₂ on Si, the insulator's conduction edge over the channel's valence edge is 0.11 eV below the median of 3 series of measurements (whose values span 0.2 eV), and the barrier for holes is 1.13 eV above the median of 5 series of measurements (whose values span 0.5 eV). This design may miss by another amount.", "this_stack": {"electron_barrier_ev": 2.815, "hole_barrier_ev": 4.67, "r2scan_gap_at_one_k_point_ev": 0.11}, "mean_of_all_stacks": {"electron_barrier_ev": 2.1, "hole_barrier_ev": 5.392, "percent_with_a_gap": 60.0}, "partly_crystallised": false, "strongest_bragg_peak_of_the_cations": 0.27, "mean_atom_of_the_channel_faces": {"bonds_to_insulator_anions": 2.125, "bonds_to_insulator_cations": 0.0, "bonds_along_the_face": 0.0, "share_with_under_four_bonds": 0.0}, "largest_force_left_ev_angstrom": 0.057, "quench_ps": 13.8, "structure_from_learned_potential": {"lattice_angstrom": [[10.88, 0.0, 0.0], [0.0, 10.88, 0.0], [0.0, 0.0, 32.42]], "sites_fractional": [["Si", 0.9726, 0.983, 0.4236], ["Si", 0.2718, 0.2637, 0.4114], ["Si", 0.0148, 0.5164, 0.4214], ["Si", 0.2138, 0.7263, 0.419], ["Si", 0.5385, 0.0815, 0.4404], ["Si", 0.7454, 0.2391, 0.4169], ["Si", 0.4804, 0.4661, 0.4253], ["Si", 0.7495, 0.7947, 0.4216], ["Si", 0.1222, 0.3786, 0.3762], ["Si", 0.3945, 0.1118, 0.3805], ["Si", 0.1141, 0.874, 0.3791], ["Si", 0.38, 0.6269, 0.384], ["Si", 0.6229, 0.3736, 0.3785], ["Si", 0.8861, 0.1297, 0.3774], ["Si", 0.6197, 0.8912, 0.3746], ["Si", 0.8643, 0.6323, 0.3833], ["Si", 0.0036, 0.2526, 0.3345], ["Si", 0.2516, 0.9962, 0.3386], ["Si", 0.9927, 0.7479, 0.3367], ["Si", 0.2556, 0.5048, 0.3371], ["Si", 0.5012, 0.2475, 0.3357], ["Si", 0.7544, 0.0061, 0.3351], ["Si", 0.5004, 0.7509, 0.3377], ["Si", 0.749, 0.5031, 0.3381], ["Si", 0.125, 0.125, 0.2936], ["Si", 0.375, 0.375, 0.2936], ["Si", 0.125, 0.625, 0.2936], ["Si", 0.375, 0.875, 0.2936], ["Si", 0.625, 0.125, 0.2936], ["Si", 0.875, 0.375, 0.2936], ["Si", 0.625, 0.625, 0.2936], ["Si", 0.875, 0.875, 0.2936], ["Si", 0.0, 0.0, 0.2517], ["Si", 0.25, 0.25, 0.2517], ["Si", 0.0, 0.5, 0.2517], ["Si", 0.25, 0.75, 0.2517], ["Si", 0.5, 0.0, 0.2517], ["Si", 0.75, 0.25, 0.2517], ["Si", 0.5, 0.5, 0.2517], ["Si", 0.75, 0.75, 0.2517], ["Si", 0.125, 0.375, 0.2097], ["Si", 0.375, 0.125, 0.2097], ["Si", 0.125, 0.875, 0.2097], ["Si", 0.375, 0.625, 0.2097], ["Si", 0.625, 0.375, 0.2097], ["Si", 0.875, 0.125, 0.2097], ["Si", 0.625, 0.875, 0.2097], ["Si", 0.875, 0.625, 0.2097], ["Si", 0.0, 0.25, 0.1678], ["Si", 0.25, 0.0, 0.1678], ["Si", 0.0, 0.75, 0.1678], ["Si", 0.25, 0.5, 0.1678], ["Si", 0.5, 0.25, 0.1678], ["Si", 0.75, 0.0, 0.1678], ["Si", 0.5, 0.75, 0.1678], ["Si", 0.75, 0.5, 0.1678], ["Si", 0.125, 0.125, 0.1258], ["Si", 0.375, 0.375, 0.1258], ["Si", 0.125, 0.625, 0.1258], ["Si", 0.375, 0.875, 0.1258], ["Si", 0.625, 0.125, 0.1258], ["Si", 0.875, 0.375, 0.1258], ["Si", 0.625, 0.625, 0.1258], ["Si", 0.875, 0.875, 0.1258], ["Si", 0.9868, 0.0125, 0.086], ["Si", 0.2544, 0.247, 0.0849], ["Si", 0.9979, 0.5003, 0.0847], ["Si", 0.2508, 0.7491, 0.086], ["Si", 0.5067, 0.9944, 0.0843], ["Si", 0.7489, 0.2502, 0.0806], ["Si", 0.5006, 0.4994, 0.0834], ["Si", 0.7509, 0.747, 0.0855], ["Si", 0.128, 0.3787, 0.0456], ["Si", 0.3818, 0.1174, 0.0438], ["Si", 0.1137, 0.8777, 0.0528], ["Si", 0.3772, 0.6313, 0.0432], ["Si", 0.6189, 0.3721, 0.0386], ["Si", 0.8701, 0.1252, 0.0357], ["Si", 0.6258, 0.8646, 0.0437], ["Si", 0.8688, 0.6179, 0.0432], ["Si", 0.0411, 0.2284, 0.0043], ["Si", 0.23, 0.0022, 0.0109], ["Si", 0.9813, 0.7696, 0.0102], ["Si", 0.2674, 0.4829, 0.0028], ["Si", 0.4682, 0.2641, 0.9988], ["Si", 0.7655, 0.9613, 0.9979], ["Si", 0.5104, 0.7226, 0.991], ["Si", 0.7244, 0.5197, 0.9991], ["O", 0.4951, 0.7469, 0.5884], ["Si", 0.6464, 0.8719, 0.6576], ["Si", 0.3616, 0.4713, 0.615], ["Si", 0.1606, 0.7896, 0.6326], ["O", 0.0975, 0.9022, 0.608], ["O", 0.5404, 0.2195, 0.6975], ["O", 0.1017, 0.0127, 0.8651], ["O", 0.2613, 0.9095, 0.9721], ["Si", 0.5369, 0.1773, 0.822], ["Si", 0.2444, 0.2605, 0.502], ["O", 0.9635, 0.4479, 0.4626], ["O", 0.945, 0.2372, 0.5069], ["O", 0.3922, 0.0992, 0.746], ["O", 0.2066, 0.8529, 0.537], ["O", 0.0758, 0.7178, 0.9756], ["Si", 0.258, 0.3991, 0.6965], ["O", 0.9448, 0.4141, 0.7388], ["O", 0.6871, 0.616, 0.567], ["O", 0.2308, 0.5397, 0.9572], ["O", 0.8995, 0.5674, 0.5966], ["O", 0.1383, 0.3149, 0.7024], ["O", 0.4921, 0.2075, 0.9536], ["O", 0.9991, 0.0026, 0.5411], ["O", 0.3119, 0.3802, 0.6505], ["O", 0.6477, 0.6782, 0.8229], ["O", 0.6041, 0.3095, 0.5377], ["Si", 0.9547, 0.7049, 0.8776], ["O", 0.6749, 0.5843, 0.8978], ["O", 0.6284, 0.6311, 0.9878], ["Nb", 0.2369, 0.7425, 0.9542], ["O", 0.6823, 0.1836, 0.834], ["O", 0.7923, 0.0282, 0.7569], ["Si", 0.7951, 0.5051, 0.9092], ["O", 0.2441, 0.4845, 0.8642], ["Si", 0.8173, 0.8918, 0.7351], ["O", 0.3583, 0.3475, 0.7293], ["Si", 0.1708, 0.5691, 0.8307], ["O", 0.6013, 0.0132, 0.6575], ["O", 0.6522, 0.8425, 0.5356], ["O", 0.8805, 0.8658, 0.992], ["O", 0.8553, 0.7515, 0.8445], ["O", 0.0637, 0.544, 0.5416], ["O", 0.2694, 0.6649, 0.8112], ["O", 0.2683, 0.4699, 0.5768], ["O", 0.1616, 0.1639, 0.5273], ["O", 0.8607, 0.0341, 0.8705], ["Si", 0.6394, 0.7561, 0.5757], ["Si", 0.6042, 0.6862, 0.8707], ["O", 0.3859, 0.8861, 0.792], ["O", 0.2644, 0.0838, 0.8134], ["O", 0.7307, 0.3921, 0.6017], ["Si", 0.4534, 0.2352, 0.7378], ["O", 0.1087, 0.7579, 0.6777], ["O", 0.7481, 0.2022, 0.9219], ["O", 0.5633, 0.2111, 0.6141], ["O", 0.9639, 0.9273, 0.7286], ["Nb", 0.36, 0.5452, 0.904], ["O", 0.0273, 0.0491, 0.4647], ["Si", 0.2051, 0.5097, 0.5337], ["O", 0.9799, 0.768, 0.5547], ["O", 0.2841, 0.1696, 0.9139], ["O", 0.7514, 0.209, 0.6612], ["O", 0.6205, 0.8188, 0.8942], ["Si", 0.5849, 0.9201, 0.9288], ["Si", 0.0725, 0.8865, 0.5584], ["O", 0.1185, 0.6185, 0.4354], ["Si", 0.4285, 0.7381, 0.6327], ["Si", 0.5928, 0.3301, 0.5867], ["Si", 0.4354, 0.1589, 0.9096], ["Si", 0.2932, 0.7707, 0.5062], ["Nb", 0.8087, 0.2135, 0.8736], ["O", 0.8638, 0.8839, 0.4375], ["O", 0.41, 0.6722, 0.9551], ["O", 0.8238, 0.4442, 0.528], ["Nb", 0.107, 0.1823, 0.9149], ["O", 0.4407, 0.7861, 0.5067], ["O", 0.9835, 0.8293, 0.9031], ["O", 0.7866, 0.7833, 0.7667], ["O", 0.3841, 0.5988, 0.6396], ["O", 0.7811, 0.461, 0.9574], ["O", 0.6583, 0.7602, 0.4612], ["Si", 0.5728, 0.8398, 0.4931], ["O", 0.4614, 0.6481, 0.8719], ["O", 0.2551, 0.7564, 0.7386], ["O", 0.0238, 0.0814, 0.7905], ["O", 0.5184, 0.8589, 0.9692], ["O", 0.5161, 0.2083, 0.4657], ["O", 0.3599, 0.3673, 0.9969], ["Si", 0.991, 0.3163, 0.7046], ["Si", 0.6121, 0.1605, 0.6586], ["Si", 0.2682, 0.7941, 0.7862], ["O", 0.3787, 0.2797, 0.5226], ["O", 0.0102, 0.2418, 0.8753], ["O", 0.0687, 0.65, 0.8538], ["Si", 0.8778, 0.3598, 0.4907], ["O", 0.7681, 0.3117, 0.4609], ["O", 0.2512, 0.8042, 0.46], ["Si", 0.3952, 0.0371, 0.7922], ["O", 0.5198, 0.2702, 0.782], ["O", 0.1484, 0.8725, 0.8016], ["O", 0.094, 0.4853, 0.7984], ["O", 0.1267, 0.6634, 0.6077], ["Si", 0.5067, 0.3151, 0.4995], ["O", 0.3057, 0.82, 0.6351], ["O", 0.1933, 0.3994, 0.5014], ["O", 0.5167, 0.4479, 0.4754], ["O", 0.9321, 0.3513, 0.6604], ["O", 0.7069, 0.8229, 0.6147], ["O", 0.0449, 0.2871, 0.9575], ["O", 0.7469, 0.858, 0.6935], ["O", 0.6802, 0.1049, 0.4267], ["O", 0.9077, 0.6035, 0.9101], ["Si", 0.0153, 0.6376, 0.5757], ["O", 0.0331, 0.6456, 0.7432], ["Si", 0.029, 0.115, 0.5101], ["O", 0.4947, 0.4336, 0.5975], ["Si", 0.1338, 0.0143, 0.8155], ["O", 0.8171, 0.3954, 0.8774], ["O", 0.4904, 0.0183, 0.9089], ["O", 0.3589, 0.3796, 0.4239], ["Si", 0.848, 0.2705, 0.6287], ["O", 0.4725, 0.2217, 0.8662], ["O", 0.8575, 0.5663, 0.793], ["O", 0.2772, 0.6266, 0.5162], ["O", 0.9522, 0.1815, 0.7205], ["O", 0.4515, 0.4272, 0.9197], ["Si", 0.7872, 0.507, 0.571], ["Si", 0.9813, 0.5268, 0.768], ["O", 0.5269, 0.7854, 0.667], ["Si", 0.1543, 0.6725, 0.7151], ["O", 0.1464, 0.1207, 0.997], ["Si", 0.9766, 0.9715, 0.8909], ["O", 0.706, 0.9786, 0.9519], ["O", 0.2183, 0.5411, 0.7049], ["O", 0.2371, 0.7363, 0.9013], ["O", 0.015, 0.0457, 0.9336], ["Si", 0.9394, 0.0641, 0.7494], ["O", 0.8993, 0.205, 0.5912], ["Si", 0.7863, 0.6924, 0.805], ["O", 0.2365, 0.2046, 0.4561], ["O", 0.5397, 0.9737, 0.4747]]}, "structure_after_r2scan": {"lattice_angstrom": [[10.88, 0.0, 0.0], [0.0, 10.88, 0.0], [0.0, 0.0, 32.42]], "sites_fractional": [["Si", 0.9728, 0.9795, 0.4225], ["Si", 0.2692, 0.2636, 0.4093], ["Si", 0.0129, 0.5125, 0.4189], ["Si", 0.2106, 0.724, 0.4177], ["Si", 0.5294, 0.0834, 0.4366], ["Si", 0.7408, 0.2371, 0.4138], ["Si", 0.4792, 0.4646, 0.423], ["Si", 0.7495, 0.7911, 0.4207], ["Si", 0.1211, 0.378, 0.374], ["Si", 0.3899, 0.1106, 0.3783], ["Si", 0.1126, 0.8724, 0.3784], ["Si", 0.3787, 0.6272, 0.3841], ["Si", 0.6219, 0.375, 0.3768], ["Si", 0.8884, 0.1287, 0.3774], ["Si", 0.6297, 0.8807, 0.3702], ["Si", 0.8626, 0.6304, 0.3818], ["Si", 0.0026, 0.2513, 0.3336], ["Si", 0.2485, 0.9944, 0.3377], ["Si", 0.9918, 0.7472, 0.3361], ["Si", 0.2559, 0.5052, 0.3365], ["Si", 0.5, 0.2473, 0.3352], ["Si", 0.7578, 0.0093, 0.3343], ["Si", 0.4961, 0.7487, 0.3369], ["Si", 0.7484, 0.5023, 0.3368], ["Si", 0.125, 0.125, 0.2936], ["Si", 0.375, 0.375, 0.2936], ["Si", 0.125, 0.625, 0.2936], ["Si", 0.375, 0.875, 0.2936], ["Si", 0.625, 0.125, 0.2936], ["Si", 0.875, 0.375, 0.2936], ["Si", 0.625, 0.625, 0.2936], ["Si", 0.875, 0.875, 0.2936], ["Si", 0.0, 0.0, 0.2517], ["Si", 0.25, 0.25, 0.2517], ["Si", 0.0, 0.5, 0.2517], ["Si", 0.25, 0.75, 0.2517], ["Si", 0.5, 0.0, 0.2517], ["Si", 0.75, 0.25, 0.2517], ["Si", 0.5, 0.5, 0.2517], ["Si", 0.75, 0.75, 0.2517], ["Si", 0.125, 0.375, 0.2097], ["Si", 0.375, 0.125, 0.2097], ["Si", 0.125, 0.875, 0.2097], ["Si", 0.375, 0.625, 0.2097], ["Si", 0.625, 0.375, 0.2097], ["Si", 0.875, 0.125, 0.2097], ["Si", 0.625, 0.875, 0.2097], ["Si", 0.875, 0.625, 0.2097], ["Si", 0.0, 0.25, 0.1678], ["Si", 0.25, 0.0, 0.1678], ["Si", 0.0, 0.75, 0.1678], ["Si", 0.25, 0.5, 0.1678], ["Si", 0.5, 0.25, 0.1678], ["Si", 0.75, 0.0, 0.1678], ["Si", 0.5, 0.75, 0.1678], ["Si", 0.75, 0.5, 0.1678], ["Si", 0.125, 0.125, 0.1258], ["Si", 0.375, 0.375, 0.1258], ["Si", 0.125, 0.625, 0.1258], ["Si", 0.375, 0.875, 0.1258], ["Si", 0.625, 0.125, 0.1258], ["Si", 0.875, 0.375, 0.1258], ["Si", 0.625, 0.625, 0.1258], ["Si", 0.875, 0.875, 0.1258], ["Si", 0.9871, 0.0116, 0.086], ["Si", 0.2548, 0.2473, 0.0846], ["Si", 0.9983, 0.5006, 0.0844], ["Si", 0.2504, 0.7499, 0.0852], ["Si", 0.5068, 0.9945, 0.0835], ["Si", 0.7482, 0.2509, 0.0802], ["Si", 0.5006, 0.4997, 0.0826], ["Si", 0.7512, 0.7476, 0.0847], ["Si", 0.1294, 0.3794, 0.0452], ["Si", 0.382, 0.1192, 0.0426], ["Si", 0.1143, 0.8804, 0.0514], ["Si", 0.3766, 0.6316, 0.0416], ["Si", 0.621, 0.3746, 0.0367], ["Si", 0.8689, 0.123, 0.0355], ["Si", 0.6254, 0.864, 0.0417], ["Si", 0.8716, 0.6198, 0.042], ["Si", 0.0377, 0.2297, 0.0053], ["Si", 0.229, 0.007, 0.0092], ["Si", 0.9837, 0.7714, 0.0083], ["Si", 0.2689, 0.4816, 0.0015], ["Si", 0.4696, 0.2655, 0.9973], ["Si", 0.7677, 0.9599, 0.9964], ["Si", 0.5175, 0.7276, 0.991], ["Si", 0.7286, 0.5231, 0.9969], ["O", 0.4935, 0.7383, 0.5838], ["Si", 0.641, 0.8685, 0.6539], ["Si", 0.3537, 0.4659, 0.6108], ["Si", 0.1594, 0.7837, 0.6305], ["O", 0.09, 0.8977, 0.608], ["O", 0.5653, 0.2136, 0.6964], ["O", 0.1038, 0.9785, 0.8548], ["O", 0.2655, 0.9127, 0.9716], ["Si", 0.5441, 0.176, 0.8213], ["Si", 0.2391, 0.262, 0.4999], ["O", 0.9579, 0.4405, 0.4584], ["O", 0.9402, 0.2309, 0.5023], ["O", 0.4145, 0.0863, 0.7424], ["O", 0.1986, 0.8522, 0.5358], ["O", 0.0772, 0.7197, 0.9734], ["Si", 0.2627, 0.3807, 0.6926], ["O", 0.9658, 0.4053, 0.7412], ["O", 0.6892, 0.6189, 0.5596], ["O", 0.2335, 0.538, 0.9558], ["O", 0.8956, 0.5636, 0.5927], ["O", 0.1416, 0.2965, 0.6971], ["O", 0.4985, 0.2088, 0.9521], ["O", 0.9948, 0.0046, 0.5412], ["O", 0.314, 0.369, 0.6457], ["O", 0.6563, 0.6791, 0.8201], ["O", 0.601, 0.3023, 0.5351], ["Si", 0.9644, 0.7076, 0.8744], ["O", 0.69, 0.5898, 0.8944], ["O", 0.6335, 0.6328, 0.9841], ["Nb", 0.2427, 0.7433, 0.9555], ["O", 0.6896, 0.1793, 0.832], ["O", 0.7951, 0.0171, 0.7551], ["Si", 0.8057, 0.5051, 0.9066], ["O", 0.2545, 0.4951, 0.8658], ["Si", 0.8165, 0.8835, 0.7313], ["O", 0.3672, 0.3273, 0.7231], ["Si", 0.1845, 0.5768, 0.8316], ["O", 0.5956, 0.0096, 0.6505], ["O", 0.6458, 0.846, 0.5322], ["O", 0.8821, 0.8647, 0.9887], ["O", 0.8681, 0.7536, 0.8395], ["O", 0.0568, 0.5522, 0.5357], ["O", 0.2852, 0.6622, 0.808], ["O", 0.2532, 0.4642, 0.5744], ["O", 0.1586, 0.1638, 0.5249], ["O", 0.8725, 0.0376, 0.8691], ["Si", 0.6372, 0.7547, 0.5717], ["Si", 0.6138, 0.6901, 0.8685], ["O", 0.4043, 0.8776, 0.7872], ["O", 0.2714, 0.0719, 0.8072], ["O", 0.721, 0.3978, 0.5975], ["Si", 0.469, 0.2244, 0.7351], ["O", 0.1208, 0.7433, 0.676], ["O", 0.7488, 0.1997, 0.9202], ["O", 0.5589, 0.218, 0.6132], ["O", 0.9599, 0.9224, 0.7204], ["Nb", 0.3753, 0.5486, 0.9059], ["O", 0.0292, 0.0403, 0.4641], ["Si", 0.1974, 0.5103, 0.5311], ["O", 0.9707, 0.7703, 0.5528], ["O", 0.2907, 0.1727, 0.9123], ["O", 0.7634, 0.186, 0.65], ["O", 0.6317, 0.8258, 0.8895], ["Si", 0.5909, 0.9216, 0.9257], ["Si", 0.0655, 0.886, 0.5584], ["O", 0.1163, 0.6138, 0.4328], ["Si", 0.4247, 0.7327, 0.628], ["Si", 0.5878, 0.3326, 0.5839], ["Si", 0.4415, 0.1608, 0.9083], ["Si", 0.2863, 0.7703, 0.5054], ["Nb", 0.8151, 0.2111, 0.8731], ["O", 0.8608, 0.8832, 0.4358], ["O", 0.4158, 0.6656, 0.9556], ["O", 0.8189, 0.4416, 0.5239], ["Nb", 0.115, 0.1922, 0.9194], ["O", 0.4334, 0.7897, 0.5033], ["O", 0.9776, 0.8288, 0.9024], ["O", 0.7943, 0.7688, 0.7607], ["O", 0.3758, 0.5946, 0.6347], ["O", 0.7896, 0.4672, 0.9551], ["O", 0.6528, 0.7579, 0.4584], ["Si", 0.5666, 0.8398, 0.49], ["O", 0.471, 0.6523, 0.8712], ["O", 0.2822, 0.7334, 0.7331], ["O", 0.034, 0.0706, 0.7832], ["O", 0.5187, 0.8544, 0.9628], ["O", 0.5124, 0.2077, 0.4631], ["O", 0.3602, 0.3665, 0.992], ["Si", 0.9962, 0.3092, 0.7053], ["Si", 0.6186, 0.1552, 0.6543], ["Si", 0.2881, 0.7846, 0.7799], ["O", 0.374, 0.2802, 0.5194], ["O", 0.0231, 0.2343, 0.8763], ["O", 0.0851, 0.671, 0.8497], ["Si", 0.8725, 0.3547, 0.4877], ["O", 0.7617, 0.3055, 0.4582], ["O", 0.2406, 0.8021, 0.4592], ["Si", 0.4071, 0.0292, 0.7898], ["O", 0.5277, 0.2644, 0.7796], ["O", 0.1642, 0.8656, 0.7866], ["O", 0.1065, 0.4864, 0.801], ["O", 0.1212, 0.6622, 0.6036], ["Si", 0.5038, 0.3135, 0.4974], ["O", 0.3037, 0.8173, 0.6277], ["O", 0.1879, 0.4008, 0.4979], ["O", 0.5147, 0.4456, 0.4728], ["O", 0.9264, 0.3525, 0.6632], ["O", 0.7038, 0.8193, 0.611], ["O", 0.0292, 0.2912, 0.9588], ["O", 0.7377, 0.8577, 0.6905], ["O", 0.6685, 0.1048, 0.4201], ["O", 0.9246, 0.5947, 0.9032], ["Si", 0.0084, 0.6383, 0.5724], ["O", 0.0499, 0.6361, 0.742], ["Si", 0.0266, 0.1123, 0.5088], ["O", 0.4836, 0.4342, 0.5894], ["Si", 0.1421, 0.9981, 0.8077], ["O", 0.8232, 0.3916, 0.8756], ["O", 0.4984, 0.0216, 0.9053], ["O", 0.3579, 0.3785, 0.4201], ["Si", 0.8649, 0.2698, 0.6274], ["O", 0.4761, 0.2226, 0.8639], ["O", 0.8678, 0.5625, 0.7911], ["O", 0.2765, 0.6252, 0.5148], ["O", 0.9458, 0.1749, 0.7171], ["O", 0.4691, 0.4271, 0.9159], ["Si", 0.7828, 0.5052, 0.5671], ["Si", 0.9964, 0.5228, 0.7695], ["O", 0.522, 0.781, 0.6621], ["Si", 0.1696, 0.6568, 0.713], ["O", 0.1467, 0.1264, 0.9925], ["Si", 0.9897, 0.9681, 0.8867], ["O", 0.7093, 0.9794, 0.9503], ["O", 0.2224, 0.5217, 0.7011], ["O", 0.2444, 0.7442, 0.9027], ["O", 0.0427, 0.0393, 0.9278], ["Si", 0.9404, 0.0544, 0.7451], ["O", 0.9274, 0.2423, 0.5866], ["Si", 0.7949, 0.689, 0.8023], ["O", 0.2323, 0.2058, 0.4537], ["O", 0.5355, 0.9693, 0.4681]]}, "definitions": "The barrier for holes is the channel's valence edge less the insulator's, and that for electrons is the insulator's conduction edge less the channel's. By our own rule, the glass's valence edge passes over one filled level for every 20 anions, which in oxides usually puts it 0.2 to 0.7 eV under the highest, and with nitrogen can put it further. Its conduction edge passes over up to as many empty levels that are spread over fewer than ten atoms.", "run_times": ["r²SCAN and HSE06 on the channel's crystal in our DFT code (8 atoms): 26 s on 16 vCPUs (Intel Xeon).", "melt, quench and vibrations of the glass with PET-MAD, 6 runs (113 atoms): 2,603 to 3,051 s each on 4 vCPUs (AMD EPYC).", "r²SCAN relaxation of the glass in our DFT code, 6 runs (113 atoms): 96 to 999 s each on 16 vCPUs (AMD EPYC, Intel Xeon).", "levels of the glass in our DFT code, once with HSE06 and twice with dielectric-dependent PBE0, 6 runs (113 atoms): 192 to 512 s each on 16 vCPUs (AMD EPYC, Intel Xeon).", "melt and quench of the insulator on the channel with PET-MAD, 10 runs (229 atoms): 952 to 2,413 s each on 16 vCPUs (AMD EPYC).", "r²SCAN relaxation of the stack in our DFT code, 10 runs (229 atoms): 85 to 433 s each on 16 vCPUs (AMD EPYC, Intel Xeon)."]}